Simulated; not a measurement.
{"formula": "Na2MgF4", "space_group": "Pbam", "property": "Bader charges", "method": {"name": "r²SCAN, with Bader's analysis of the density", "program": "our DFT code", "known_error": "In our tests on over 100 crystals, our DFT code's and VASP's mean charges of an element differed by 0.01 e in the median, and by about 0.3 e at most, in perchlorates, where our DFT code's match a calculation with all the electrons."}, "notes": ["A Bader charge is not an oxidation state: in a salt it's usually smaller, and in an alloy it also counts how the atoms share the space.", "Our own script averages the atoms' charges, and gives any maximum of the density on a bond between two like atoms of a non-metal or metalloid to those atoms.", "The remaining notes are on the crystal's structure and ground state.", "The gap of a halide in r²SCAN is typically 25 to 35% too narrow, by our tests."], "caution": "The crystal's structure or ground state is in some doubt; see the notes after the results.", "structure": {"cell": {"a": 5.512, "b": 9.563, "c": 3.104}, "sites": [["Na", "4g", 0.0662, 0.3191, 0], ["Mg", "2b", 0, 0, 0.5], ["F", "4g", 0.225, 0.0452, 0], ["F", "4h", 0.1337, 0.8112, 0.5]], "relaxed_in": "r²SCAN", "starting_structure": "a calculated one from the Alexandria database"}, "values": {"mean_charges_e": {"Na": 0.9, "Mg": 1.79, "F": -0.9}, "mean_basin_volumes_Å3": {"Na": 8.0, "Mg": 4.5, "F": 15.3}}, "ground_state": {"method": "r²SCAN", "program": "our DFT code", "energy_above_hull_meV_per_atom": 12, "magnetic_order": "none"}, "notes_on_the_results": {"notes": ["The remaining notes are on the crystal's structure and ground state.", "Learned potentials relaxed some other structures of this formula and put them higher, and DFT didn't calculate them, so one may still be lower."]}, "run_times": {"this_property": ["Our DFT code, r²SCAN single point with Bader charges (14 atoms, 240 k-points): 16 s on 4 vCPUs (Intel Xeon)."]}}